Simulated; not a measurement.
{"formula": "In2GeSe4", "space_group": "C2/m", "property": "quasiparticle band gap", "method": {"name": "G₀W₀ from HSE06, without phonons or spin–orbit coupling, but for the values that name the coupling", "program": "dft", "known_error": "In our tests on six crystals whose gaps in r²SCAN are too narrow to start from, G₀W₀ from HSE06 without spin–orbit coupling was 0.1 to 0.5 eV wider than the measured gap."}, "notes": ["For the gap with spin–orbit coupling, each band edge is moved as the coupling moves it in r²SCAN.", "The DFT code gives the quasiparticle levels, and our own scripts extrapolate them in plane waves and k-points and interpolate them onto a denser mesh of k-points.", "Coordinates of k are in the reciprocal axes of the conventional cell."], "caution": "Some of these results are doubtful; see the notes after them.", "values": {"band_gap_eV": 0.75, "gap_type": "indirect", "valence_top_at": "zone-boundary point k = (1, 0, −0.5)", "conduction_bottom_at": "zone-boundary point k = (0.5, 0.5, −0.5)", "least_direct_gap_eV": 1.1, "least_direct_gap_at": "zone-boundary point k = (1, 0, −0.5)", "numerical_error_eV": 0.06, "quasiparticle_weight_at_valence_top": 0.78, "quasiparticle_weight_at_conduction_bottom": 0.79, "gap_between_the_same_states_in_HSE06_eV": 0.56, "gap_between_the_same_states_with_bare_exchange_eV": 4.5, "band_gap_with_spin_orbit_eV": 0.74, "least_direct_gap_with_spin_orbit_eV": 1.09}, "structure": {"cell": {"a": 14.169, "b": 3.993, "c": 6.787, "beta": 114.85}, "sites": [["In", "4i", 0.27, 0, 0.2872], ["Ge", "2a", 0, 0, 0], ["Se", "4i", 0.1206, 0, 0.4467], ["Se", "4i", 0.3637, 0, 0.0131]], "relaxed_in": "r²SCAN+rVV10", "starting_structure": "a calculated one from the Alexandria database"}, "ground_state": {"method": "r²SCAN+rVV10", "program": "dft", "energy_above_hull_meV_per_atom": 64, "band_gap_eV": 0.27, "magnetic_order": "none"}, "notes_on_the_results": {"notes": ["In r²SCAN+rVV10 the valence-band top is at a point near k = (0.02, 0.23, −0.45), where G₀W₀'s band is too near its own top to tell which is higher.", "On 72 k-points, with the screening and the empty bands cut off at 100 eV, G₀W₀'s gap is an unconverged 0.61 eV. Extrapolating the mesh, from 36 and 72 points, changes that by −0.01 eV. Extrapolating the basis, by runs with harder PAW files and cutoffs of up to 260 eV on a coarser mesh, and by a remainder that is fitted to higher cutoffs in small cells, changes it by +0.15 eV. The numerical error is about ±0.06 eV, mostly from the basis.", "Spin–orbit coupling changes r²SCAN's gap by under 0.02 eV."]}, "run_times": {"this_property": ["G₀W₀@HSE06 quasiparticle energies with their ground state, 4 runs (7 atoms): from 12 s (4 k-points, 486 bands, 105 eV screening cutoff) to 51 s (4 k-points, 1,719 bands, 260 eV screening cutoff) on 16 vCPUs (AMD EPYC), summing to 1.9 min.", "G₀W₀@HSE06 quasiparticle energies with their ground state (7 atoms, 72 k-points, 448 bands, 100 eV screening cutoff): 27 s on 60 vCPUs (Intel Xeon).", "G₀W₀@HSE06 quasiparticle energies with their ground state (7 atoms, 4 k-points, 448 bands, 100 eV screening cutoff): 15 s on 4 vCPUs (AMD EPYC).", "r²SCAN+rVV10 single point with band energies, 2 runs (7 atoms, 135 k-points): 10 s (bands at 2 k-points) and 12 s (bands at 27 k-points) on 4 vCPUs (AMD EPYC).", "r²SCAN single point, 2 runs (7 atoms): 5 s (60 k-points) and 7 s (240 k-points) on 4 vCPUs (AMD EPYC).", "r²SCAN single point with band energies, 4 runs (7 atoms, 135 k-points): from 10 s (bands at 79 k-points) to 28 s (bands at 204 k-points) on 4 vCPUs, summing to 66 s.", "r²SCAN+SOC single point with band energies (7 atoms, 96 k-points, with a search for the band edges over many further k-points): 15 s on 16 vCPUs (AMD EPYC).", "r²SCAN single point with band energies (7 atoms, 135 k-points, bands at 2 k-points): 9 s on 4 vCPUs (AMD EPYC).", "Together these used 70 vCPU-minutes."]}}